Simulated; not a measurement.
{"material": "amorphous Si₁O₀.₈N₀.₈ on GaP", "family": "amorphous insulators on silicon, germanium and other cubic channels", "design": {"channel": "GaP", "host": "Si", "guest": null, "share": 0.5, "nitrogen": 0.5}, "what": "one periodic stack of amorphous Si₁O₀.₈N₀.₈ and GaP(001), with two interfaces", "formula": "Ga48N50O49P40Si56", "method": "A stack is periodic, with two abrupt interfaces on GaP(001), and has no native oxide, interlayer, hydrogen or fixed charge. Both of the channel's faces end in Ga. The insulator has just enough extra anions to take the electrons of the faces' cut bonds. The insulator was melted and quenched between the faces by the learned potential PET-MAD, with every mass set to 25 u, under restraints that keep the channel whole, its back bonds free of anions, the anions apart and the film unpolarised. Then r²SCAN relaxed it for up to about eight steps at one k-point, with the channel's inner planes held, and lined up the two sides by the potentials at their atoms. The insulator's edges are medians over 5 cells of the glass alone, which PET-MAD quenched and r²SCAN relaxed. They are from PBE0 with 1/ε∞ of exact exchange, in one snapshot of PET-MAD's zero-point and 300 K vibrations. The channel's edges are HSE06's at r²SCAN's lattice, with the valence edge raised as spin–orbit coupling raises r²SCAN's. The code is our DFT code, but for the channel's lattice and spin–orbit shift and the glass's ε∞, which are VASP's.", "check_against_measurements": {"summary": "This method failed its check, against internal photoemission from one group on 12 channels and photoemission from seven groups on silicon. Between channels, a change in the insulator's conduction edge over the channel's valence edge was 0.68 eV off (root mean square), where 0.5 was allowed and predicting no change gives 0.70. A change of insulator was 0.69 eV off for electrons, against 0.64, and 0.87 for holes, against 0.92. Without silica, both were about twice as far off as predicting no change. Against internal photoemission, the conduction edges of insulators other than silica lay 0.5 eV too low on silicon, on average, and 0.5 eV too high on germanium. Barriers for holes were 0.7 eV too high on average, and Al₂O₃'s and HfO₂'s on silicon 0.9 to 2.3 eV too high. Nine of the alloy channels weren't compared, SiGe among them. The channel's gap, which the barrier for electrons subtracts, is unchecked, as are the density, the permittivity and the bonds.", "properties": {}}, "caveats": ["The potential feels no long-range field, and it sets where the ions near the interface end up, and so the interface's dipole. Melting eight pairs again in r²SCAN moved their mean barriers by up to 0.7 eV, and the standard errors leave that out.", "A stack has a gap if r²SCAN gives it over 0.3 eV at its one k-point. The others are averaged in, and the mean is unsound if they are the majority.", "By our own rule, a cell is partly crystallised if its cations' strongest Bragg peak is over half a perfect crystal's. Glassy ones have 0.15 to 0.4 of it, and some lie between.", "The hybrid's gaps of these glasses can miss those of real films by about 2 eV either way. Silica's is 9.9 eV against a measured 8.9 (Afanas'ev and Stesmans, 2000)."], "this_stack": {"electron_barrier_ev": 3.283, "hole_barrier_ev": 0.908, "r2scan_gap_at_one_k_point_ev": 0.492}, "mean_of_all_stacks": {"electron_barrier_ev": null, "hole_barrier_ev": null, "percent_with_a_gap": 30.0}, "partly_crystallised": false, "strongest_bragg_peak_of_the_cations": 0.166, "mean_atom_of_the_channel_faces": {"bonds_to_insulator_anions": 1.75, "bonds_to_insulator_cations": 0.312, "bonds_along_the_face": 0.0, "share_with_under_four_bonds": 0.312}, "largest_force_left_ev_angstrom": 0.116, "quench_ps": 13.8, "structure_from_learned_potential": {"lattice_angstrom": [[10.9, 0.0, 0.0], [0.0, 10.9, 0.0], [0.0, 0.0, 30.663]], "sites_fractional": [["Ga", 0.0114, 0.9904, 0.4278], ["Ga", 0.2254, 0.2009, 0.4554], ["Ga", 0.9673, 0.4701, 0.4439], ["Ga", 0.2832, 0.7481, 0.46], ["Ga", 0.4536, 0.9751, 0.4413], ["Ga", 0.7355, 0.2483, 0.4475], ["Ga", 0.4951, 0.4803, 0.4297], ["Ga", 0.7571, 0.7759, 0.4355], ["P", 0.1202, 0.3573, 0.4068], ["P", 0.3654, 0.1283, 0.4005], ["P", 0.1383, 0.8448, 0.3989], ["P", 0.3717, 0.628, 0.402], ["P", 0.631, 0.3638, 0.3945], ["P", 0.8711, 0.1327, 0.4], ["P", 0.6105, 0.8836, 0.3983], ["P", 0.8678, 0.6197, 0.4002], ["Ga", 0.9995, 0.2504, 0.3553], ["Ga", 0.246, 0.992, 0.3559], ["Ga", 0.9985, 0.7431, 0.3551], ["Ga", 0.2413, 0.4927, 0.358], ["Ga", 0.4936, 0.2431, 0.3537], ["Ga", 0.7488, 0.0049, 0.3553], ["Ga", 0.4972, 0.7491, 0.3539], ["Ga", 0.7506, 0.5009, 0.3532], ["P", 0.125, 0.125, 0.311], ["P", 0.375, 0.375, 0.311], ["P", 0.125, 0.625, 0.311], ["P", 0.375, 0.875, 0.311], ["P", 0.625, 0.125, 0.311], ["P", 0.875, 0.375, 0.311], ["P", 0.625, 0.625, 0.311], ["P", 0.875, 0.875, 0.311], ["Ga", 0.0, 0.0, 0.2666], ["Ga", 0.25, 0.25, 0.2666], ["Ga", 0.0, 0.5, 0.2666], ["Ga", 0.25, 0.75, 0.2666], ["Ga", 0.5, 0.0, 0.2666], ["Ga", 0.75, 0.25, 0.2666], ["Ga", 0.5, 0.5, 0.2666], ["Ga", 0.75, 0.75, 0.2666], ["P", 0.125, 0.375, 0.2222], ["P", 0.375, 0.125, 0.2222], ["P", 0.125, 0.875, 0.2222], ["P", 0.375, 0.625, 0.2222], ["P", 0.625, 0.375, 0.2222], ["P", 0.875, 0.125, 0.2222], ["P", 0.625, 0.875, 0.2222], ["P", 0.875, 0.625, 0.2222], ["Ga", 0.0, 0.25, 0.1777], ["Ga", 0.25, 0.0, 0.1777], ["Ga", 0.0, 0.75, 0.1777], ["Ga", 0.25, 0.5, 0.1777], ["Ga", 0.5, 0.25, 0.1777], ["Ga", 0.75, 0.0, 0.1777], ["Ga", 0.5, 0.75, 0.1777], ["Ga", 0.75, 0.5, 0.1777], ["P", 0.125, 0.125, 0.1333], ["P", 0.375, 0.375, 0.1333], ["P", 0.125, 0.625, 0.1333], ["P", 0.375, 0.875, 0.1333], ["P", 0.625, 0.125, 0.1333], ["P", 0.875, 0.375, 0.1333], ["P", 0.625, 0.625, 0.1333], ["P", 0.875, 0.875, 0.1333], ["Ga", 0.9972, 0.0074, 0.0899], ["Ga", 0.2443, 0.2531, 0.0862], ["Ga", 0.003, 0.4942, 0.085], ["Ga", 0.2509, 0.7512, 0.0901], ["Ga", 0.4995, 0.005, 0.0891], ["Ga", 0.7502, 0.2532, 0.0881], ["Ga", 0.499, 0.5084, 0.0879], ["Ga", 0.7538, 0.7442, 0.0885], ["P", 0.1176, 0.3649, 0.0348], ["P", 0.3828, 0.1355, 0.0428], ["P", 0.1296, 0.8844, 0.0477], ["P", 0.3699, 0.6317, 0.0423], ["P", 0.6314, 0.3878, 0.0446], ["P", 0.8756, 0.1293, 0.0444], ["P", 0.6332, 0.8798, 0.0451], ["P", 0.8757, 0.6213, 0.04], ["Ga", 0.9801, 0.2293, 0.985], ["Ga", 0.2545, 0.0051, 0.004], ["Ga", 0.9984, 0.7667, 0.0048], ["Ga", 0.265, 0.481, 0.9958], ["Ga", 0.4986, 0.2807, 0.9979], ["Ga", 0.767, 0.9909, 0.9994], ["Ga", 0.4843, 0.7812, 0.006], ["Ga", 0.756, 0.4871, 0.9921], ["O", 0.1674, 0.4247, 0.8593], ["Si", 0.8971, 0.0855, 0.7691], ["O", 0.7515, 0.1104, 0.7734], ["Si", 0.8096, 0.469, 0.8224], ["N", 0.0459, 0.096, 0.9493], ["O", 0.556, 0.8675, 0.6496], ["Si", 0.4225, 0.6636, 0.5479], ["Si", 0.3912, 0.485, 0.9265], ["Si", 0.7417, 0.0398, 0.6709], ["Si", 0.5747, 0.4594, 0.7282], ["Si", 0.9669, 0.6152, 0.533], ["O", 0.1376, 0.1234, 0.6696], ["N", 0.3464, 0.9664, 0.8034], ["N", 0.8078, 0.9647, 0.6282], ["N", 0.2366, 0.3404, 0.697], ["Si", 0.7372, 0.579, 0.6568], ["O", 0.6243, 0.1767, 0.4851], ["N", 0.307, 0.5222, 0.6356], ["N", 0.285, 0.1475, 0.5121], ["Si", 0.6215, 0.2019, 0.5382], ["N", 0.089, 0.5645, 0.5686], ["N", 0.8553, 0.3078, 0.9479], ["O", 0.6706, 0.9786, 0.8517], ["N", 0.5073, 0.5878, 0.9158], ["Si", 0.5836, 0.2453, 0.6764], ["N", 0.7153, 0.1831, 0.664], ["Si", 0.4038, 0.8219, 0.8221], ["N", 0.2827, 0.2438, 0.607], ["Si", 0.5198, 0.6819, 0.7743], ["Si", 0.2319, 0.2409, 0.5532], ["N", 0.1724, 0.937, 0.7308], ["N", 0.2524, 0.5544, 0.9374], ["Si", 0.568, 0.7565, 0.6138], ["O", 0.6831, 0.3394, 0.5425], ["N", 0.9223, 0.4469, 0.8612], ["O", 0.417, 0.9631, 0.7196], ["Si", 0.2924, 0.4858, 0.6903], ["N", 0.7101, 0.9508, 0.7121], ["O", 0.8647, 0.5753, 0.7903], ["O", 0.691, 0.0862, 0.5595], ["O", 0.9212, 0.3761, 0.5544], ["O", 0.0766, 0.5655, 0.6577], ["Si", 0.3245, 0.0798, 0.843], ["O", 0.6796, 0.204, 0.8876], ["O", 0.885, 0.1729, 0.5948], ["Si", 0.3994, 0.9461, 0.9156], ["O", 0.4912, 0.2095, 0.5643], ["Si", 0.975, 0.7875, 0.8552], ["Si", 0.4383, 0.2339, 0.6147], ["N", 0.6508, 0.7452, 0.8921], ["N", 0.8025, 0.3439, 0.7871], ["Si", 0.0274, 0.8681, 0.5579], ["N", 0.5637, 0.7896, 0.8113], ["O", 0.4746, 0.4143, 0.483], ["Si", 0.8667, 0.8652, 0.504], ["O", 0.3023, 0.4207, 0.7746], ["N", 0.3902, 0.8207, 0.8778], ["Si", 0.7062, 0.8046, 0.7073], ["N", 0.055, 0.6579, 0.8759], ["N", 0.9757, 0.9207, 0.8876], ["Si", 0.9807, 0.2804, 0.5888], ["Si", 0.6857, 0.829, 0.8469], ["Si", 0.6927, 0.6928, 0.5329], ["O", 0.2192, 0.2479, 0.914], ["O", 0.4505, 0.4947, 0.6962], ["N", 0.9621, 0.4574, 0.7212], ["N", 0.165, 0.9228, 0.5475], ["O", 0.9038, 0.8852, 0.9766], ["O", 0.2523, 0.9425, 0.6404], ["Si", 0.1771, 0.2588, 0.6527], ["Si", 0.8978, 0.8409, 0.6435], ["O", 0.8826, 0.9026, 0.4518], ["N", 0.3058, 0.6141, 0.5107], ["Si", 0.4704, 0.5003, 0.6356], ["O", 0.0879, 0.3087, 0.7738], ["N", 0.8431, 0.4926, 0.6354], ["Si", 0.6591, 0.5856, 0.8964], ["N", 0.4496, 0.0655, 0.8792], ["Si", 0.0609, 0.5212, 0.8458], ["Si", 0.1098, 0.6135, 0.9281], ["Si", 0.7364, 0.1965, 0.9368], ["N", 0.5668, 0.7455, 0.7243], ["N", 0.2515, 0.3856, 0.5273], ["Si", 0.1437, 0.9758, 0.6768], ["Si", 0.1653, 0.5883, 0.6174], ["Si", 0.1659, 0.5181, 0.524], ["O", 0.5798, 0.1973, 0.8147], ["N", 0.7305, 0.7963, 0.4952], ["N", 0.9036, 0.9686, 0.5429], ["Si", 0.0513, 0.9937, 0.844], ["N", 0.9988, 0.7271, 0.7347], ["O", 0.1262, 0.0548, 0.4659], ["Si", 0.9345, 0.9859, 0.936], ["O", 0.3928, 0.3985, 0.8829], ["Si", 0.6795, 0.2403, 0.7769], ["Si", 0.2539, 0.5698, 0.7756], ["Si", 0.802, 0.417, 0.5286], ["Si", 0.3082, 0.8105, 0.627], ["O", 0.1943, 0.7316, 0.6118], ["Si", 0.2697, 0.324, 0.8716], ["O", 0.0946, 0.7278, 0.9599], ["O", 0.0156, 0.907, 0.6666], ["N", 0.3397, 0.904, 0.4788], ["O", 0.4728, 0.148, 0.6569], ["O", 0.6873, 0.5225, 0.7033], ["N", 0.2829, 0.0105, 0.9446], ["Si", 0.0441, 0.8568, 0.7572], ["N", 0.0444, 0.3343, 0.6359], ["N", 0.762, 0.5257, 0.9321], ["Si", 0.2266, 0.3, 0.7532], ["N", 0.1035, 0.5631, 0.7937], ["O", 0.0869, 0.2203, 0.5582], ["O", 0.3656, 0.7625, 0.6731], ["O", 0.9318, 0.1932, 0.7333], ["N", 0.7902, 0.7339, 0.6678], ["Si", 0.4994, 0.7438, 0.9093], ["O", 0.308, 0.2275, 0.8328], ["N", 0.8048, 0.5751, 0.5327], ["O", 0.4419, 0.5144, 0.5658], ["N", 0.0621, 0.8599, 0.814], ["Si", 0.3842, 0.4598, 0.5201], ["N", 0.3626, 0.6884, 0.7901], ["O", 0.9707, 0.095, 0.8161], ["Si", 0.9687, 0.4594, 0.6637], ["N", 0.5898, 0.3027, 0.7314], ["O", 0.2817, 0.1582, 0.7523], ["O", 0.829, 0.3781, 0.475], ["N", 0.5228, 0.3538, 0.6361], ["O", 0.2426, 0.5895, 0.7228], ["O", 0.9331, 0.9572, 0.7487], ["N", 0.0454, 0.5379, 0.4906], ["Si", 0.3015, 0.007, 0.7513], ["Si", 0.9832, 0.5909, 0.7559], ["O", 0.5492, 0.6606, 0.5188], ["Si", 0.596, 0.1092, 0.8586], ["N", 0.4239, 0.7696, 0.5878], ["N", 0.7939, 0.0532, 0.9427], ["O", 0.6877, 0.5167, 0.8492], ["O", 0.8282, 0.7843, 0.8372], ["O", 0.6786, 0.771, 0.5783], ["Si", 0.1778, 0.1042, 0.9195], ["Si", 0.8214, 0.0469, 0.581], ["N", 0.5875, 0.608, 0.6313], ["N", 0.9796, 0.7636, 0.5182], ["N", 0.4772, 0.8479, 0.9511], ["N", 0.4041, 0.3991, 0.9725], ["Si", 0.9454, 0.3301, 0.7536], ["O", 0.9658, 0.7906, 0.5998], ["N", 0.1824, 0.0512, 0.8663], ["Si", 0.891, 0.4408, 0.9174], ["Si", 0.473, 0.8449, 0.6955], ["Si", 0.2278, 0.9981, 0.5071], ["O", 0.0136, 0.4982, 0.9408], ["O", 0.5561, 0.5365, 0.7727], ["O", 0.6214, 0.1995, 0.9699]]}, "structure_after_r2scan": {"lattice_angstrom": [[10.9, 0.0, 0.0], [0.0, 10.9, 0.0], [0.0, 0.0, 30.663]], "sites_fractional": [["Ga", 0.0123, 0.9905, 0.4295], ["Ga", 0.2276, 0.2002, 0.4571], ["Ga", 0.9675, 0.47, 0.4454], ["Ga", 0.2865, 0.7454, 0.4622], ["Ga", 0.4544, 0.9746, 0.4434], ["Ga", 0.7364, 0.2493, 0.449], ["Ga", 0.4985, 0.4823, 0.4303], ["Ga", 0.7574, 0.7756, 0.4369], ["P", 0.1201, 0.356, 0.4081], ["P", 0.3666, 0.1277, 0.4016], ["P", 0.1389, 0.8463, 0.3996], ["P", 0.3731, 0.6289, 0.4027], ["P", 0.6329, 0.3637, 0.3948], ["P", 0.8718, 0.1321, 0.4012], ["P", 0.6105, 0.8828, 0.3994], ["P", 0.8688, 0.6202, 0.4009], ["Ga", 0.9993, 0.2501, 0.3559], ["Ga", 0.2468, 0.9926, 0.3565], ["Ga", 0.9994, 0.7444, 0.3556], ["Ga", 0.2413, 0.4924, 0.3588], ["Ga", 0.4938, 0.2433, 0.3543], ["Ga", 0.7486, 0.0045, 0.356], ["Ga", 0.498, 0.7494, 0.3543], ["Ga", 0.7514, 0.5016, 0.3535], ["P", 0.125, 0.125, 0.311], ["P", 0.375, 0.375, 0.311], ["P", 0.125, 0.625, 0.311], ["P", 0.375, 0.875, 0.311], ["P", 0.625, 0.125, 0.311], ["P", 0.875, 0.375, 0.311], ["P", 0.625, 0.625, 0.311], ["P", 0.875, 0.875, 0.311], ["Ga", 0.0, 0.0, 0.2666], ["Ga", 0.25, 0.25, 0.2666], ["Ga", 0.0, 0.5, 0.2666], ["Ga", 0.25, 0.75, 0.2666], ["Ga", 0.5, 0.0, 0.2666], ["Ga", 0.75, 0.25, 0.2666], ["Ga", 0.5, 0.5, 0.2666], ["Ga", 0.75, 0.75, 0.2666], ["P", 0.125, 0.375, 0.2222], ["P", 0.375, 0.125, 0.2222], ["P", 0.125, 0.875, 0.2222], ["P", 0.375, 0.625, 0.2222], ["P", 0.625, 0.375, 0.2222], ["P", 0.875, 0.125, 0.2222], ["P", 0.625, 0.875, 0.2222], ["P", 0.875, 0.625, 0.2222], ["Ga", 0.0, 0.25, 0.1777], ["Ga", 0.25, 0.0, 0.1777], ["Ga", 0.0, 0.75, 0.1777], ["Ga", 0.25, 0.5, 0.1777], ["Ga", 0.5, 0.25, 0.1777], ["Ga", 0.75, 0.0, 0.1777], ["Ga", 0.5, 0.75, 0.1777], ["Ga", 0.75, 0.5, 0.1777], ["P", 0.125, 0.125, 0.1333], ["P", 0.375, 0.375, 0.1333], ["P", 0.125, 0.625, 0.1333], ["P", 0.375, 0.875, 0.1333], ["P", 0.625, 0.125, 0.1333], ["P", 0.875, 0.375, 0.1333], ["P", 0.625, 0.625, 0.1333], ["P", 0.875, 0.875, 0.1333], ["Ga", 0.9984, 0.0049, 0.0905], ["Ga", 0.2455, 0.2517, 0.0863], ["Ga", 0.0022, 0.4944, 0.0853], ["Ga", 0.2518, 0.7502, 0.0901], ["Ga", 0.4982, 0.0047, 0.0886], ["Ga", 0.7499, 0.2525, 0.0888], ["Ga", 0.4999, 0.5069, 0.088], ["Ga", 0.7546, 0.7421, 0.0883], ["P", 0.1169, 0.3634, 0.0363], ["P", 0.3764, 0.1302, 0.0425], ["P", 0.1254, 0.8781, 0.0487], ["P", 0.3698, 0.6284, 0.0431], ["P", 0.629, 0.3822, 0.0458], ["P", 0.8756, 0.1269, 0.0464], ["P", 0.6329, 0.8781, 0.0458], ["P", 0.8713, 0.6137, 0.0403], ["Ga", 0.9816, 0.2265, 0.9874], ["Ga", 0.2399, 0.002, 0.0029], ["Ga", 0.9947, 0.7587, 0.006], ["Ga", 0.2648, 0.478, 0.9974], ["Ga", 0.4959, 0.2733, 0.9994], ["Ga", 0.7675, 0.9896, 0.0011], ["Ga", 0.4841, 0.7782, 0.0066], ["Ga", 0.7586, 0.4668, 0.9914], ["O", 0.1694, 0.4241, 0.8622], ["Si", 0.8962, 0.0825, 0.7715], ["O", 0.7509, 0.1073, 0.7764], ["Si", 0.8117, 0.4648, 0.8239], ["N", 0.0542, 0.0899, 0.9546], ["O", 0.5563, 0.8647, 0.6511], ["Si", 0.4229, 0.661, 0.5487], ["Si", 0.3935, 0.4819, 0.9286], ["Si", 0.7438, 0.0421, 0.6718], ["Si", 0.5767, 0.4575, 0.7299], ["Si", 0.9667, 0.615, 0.5346], ["O", 0.1387, 0.1224, 0.6717], ["N", 0.3466, 0.9647, 0.8048], ["N", 0.8071, 0.9651, 0.6289], ["N", 0.2368, 0.3387, 0.6984], ["Si", 0.7392, 0.5793, 0.6582], ["O", 0.6244, 0.1775, 0.486], ["N", 0.3098, 0.5216, 0.6371], ["N", 0.286, 0.1456, 0.5137], ["Si", 0.621, 0.2034, 0.5391], ["N", 0.0901, 0.5631, 0.57], ["N", 0.8516, 0.3114, 0.9532], ["O", 0.6715, 0.977, 0.8556], ["N", 0.5097, 0.5848, 0.9187], ["Si", 0.5856, 0.2435, 0.6779], ["N", 0.72, 0.1861, 0.6665], ["Si", 0.4053, 0.8202, 0.8229], ["N", 0.2838, 0.2433, 0.6085], ["Si", 0.5224, 0.6816, 0.775], ["Si", 0.2327, 0.2401, 0.5545], ["N", 0.172, 0.9359, 0.7326], ["N", 0.2546, 0.5521, 0.9397], ["Si", 0.5673, 0.754, 0.6149], ["O", 0.6827, 0.3405, 0.5435], ["N", 0.9243, 0.442, 0.8632], ["O", 0.417, 0.9618, 0.7211], ["Si", 0.2912, 0.4844, 0.6914], ["N", 0.7133, 0.9534, 0.7132], ["O", 0.871, 0.5716, 0.7933], ["O", 0.6904, 0.0883, 0.5607], ["O", 0.9205, 0.3752, 0.5556], ["O", 0.0814, 0.5607, 0.6599], ["Si", 0.3251, 0.0783, 0.8441], ["O", 0.6753, 0.2021, 0.8917], ["O", 0.8855, 0.1723, 0.5964], ["Si", 0.4007, 0.9423, 0.9162], ["O", 0.4912, 0.2126, 0.5654], ["Si", 0.9767, 0.7852, 0.857], ["Si", 0.4397, 0.2342, 0.6162], ["N", 0.6509, 0.7422, 0.8932], ["N", 0.8037, 0.3408, 0.7888], ["Si", 0.0275, 0.8684, 0.559], ["N", 0.5655, 0.7886, 0.8127], ["O", 0.471, 0.4121, 0.4822], ["Si", 0.867, 0.8651, 0.505], ["O", 0.3041, 0.418, 0.7764], ["N", 0.3919, 0.8176, 0.8788], ["Si", 0.7045, 0.8079, 0.7068], ["N", 0.0537, 0.6541, 0.8782], ["N", 0.9803, 0.9176, 0.8905], ["Si", 0.981, 0.2798, 0.59], ["Si", 0.6866, 0.8276, 0.8482], ["Si", 0.6917, 0.6932, 0.5338], ["O", 0.2195, 0.2462, 0.9162], ["O", 0.4509, 0.4941, 0.6984], ["N", 0.9639, 0.4545, 0.723], ["N", 0.1664, 0.9215, 0.5492], ["O", 0.9044, 0.8827, 0.9795], ["O", 0.2506, 0.9408, 0.6419], ["Si", 0.1775, 0.2569, 0.6539], ["Si", 0.8974, 0.8421, 0.6446], ["O", 0.8834, 0.9023, 0.4529], ["N", 0.3051, 0.6131, 0.5114], ["Si", 0.4727, 0.4997, 0.6392], ["O", 0.0893, 0.3059, 0.7756], ["N", 0.8461, 0.4938, 0.6369], ["Si", 0.6605, 0.5834, 0.8975], ["N", 0.4494, 0.0636, 0.8809], ["Si", 0.0622, 0.5184, 0.847], ["Si", 0.1114, 0.6099, 0.9296], ["Si", 0.7364, 0.1939, 0.9399], ["N", 0.5675, 0.7473, 0.7253], ["N", 0.2505, 0.3844, 0.5279], ["Si", 0.1429, 0.9746, 0.6785], ["Si", 0.1669, 0.5862, 0.6189], ["Si", 0.1652, 0.5169, 0.5251], ["O", 0.5816, 0.1966, 0.8174], ["N", 0.7302, 0.7972, 0.4964], ["N", 0.9036, 0.9693, 0.5437], ["Si", 0.0519, 0.9914, 0.8457], ["N", 0.9991, 0.7247, 0.7369], ["O", 0.1262, 0.0554, 0.4677], ["Si", 0.9394, 0.9817, 0.9387], ["O", 0.3946, 0.3942, 0.8856], ["Si", 0.6796, 0.2379, 0.7785], ["Si", 0.2562, 0.5671, 0.777], ["Si", 0.8019, 0.4178, 0.5299], ["Si", 0.3072, 0.8091, 0.628], ["O", 0.1933, 0.7296, 0.6137], ["Si", 0.2707, 0.322, 0.8734], ["O", 0.096, 0.7219, 0.9627], ["O", 0.0127, 0.9089, 0.6691], ["N", 0.339, 0.9028, 0.4802], ["O", 0.4766, 0.1456, 0.6575], ["O", 0.6885, 0.5197, 0.7042], ["N", 0.2856, 0.0075, 0.9455], ["Si", 0.0447, 0.8541, 0.7589], ["N", 0.0445, 0.332, 0.6373], ["N", 0.763, 0.5229, 0.9333], ["Si", 0.2275, 0.2984, 0.7542], ["N", 0.107, 0.5613, 0.7957], ["O", 0.0877, 0.2201, 0.5595], ["O", 0.3636, 0.7615, 0.6745], ["O", 0.9323, 0.1891, 0.7358], ["N", 0.7914, 0.7345, 0.6691], ["Si", 0.5001, 0.7401, 0.9102], ["O", 0.309, 0.2262, 0.8348], ["N", 0.8044, 0.5756, 0.5342], ["O", 0.4424, 0.5122, 0.5652], ["N", 0.0633, 0.8574, 0.8163], ["Si", 0.3829, 0.4581, 0.5199], ["N", 0.3657, 0.6855, 0.7917], ["O", 0.9688, 0.0927, 0.8191], ["Si", 0.97, 0.4578, 0.6652], ["N", 0.5894, 0.3008, 0.7336], ["O", 0.2833, 0.157, 0.7544], ["O", 0.8285, 0.3794, 0.4762], ["N", 0.5232, 0.353, 0.6386], ["O", 0.2437, 0.5873, 0.7245], ["O", 0.9325, 0.9535, 0.7522], ["N", 0.0439, 0.5368, 0.4923], ["Si", 0.3017, 0.0057, 0.7526], ["Si", 0.9865, 0.588, 0.7574], ["O", 0.5485, 0.6621, 0.5189], ["Si", 0.5957, 0.1073, 0.8608], ["N", 0.4228, 0.7662, 0.5892], ["N", 0.8025, 0.0553, 0.9456], ["O", 0.6905, 0.5138, 0.8508], ["O", 0.8299, 0.7833, 0.8399], ["O", 0.6777, 0.7699, 0.5794], ["Si", 0.1809, 0.1018, 0.9207], ["Si", 0.821, 0.0475, 0.5818], ["N", 0.5883, 0.6071, 0.6331], ["N", 0.9794, 0.7634, 0.5196], ["N", 0.4785, 0.845, 0.9522], ["N", 0.406, 0.3971, 0.9753], ["Si", 0.9469, 0.3268, 0.7551], ["O", 0.9677, 0.7932, 0.6013], ["N", 0.1828, 0.0497, 0.8678], ["Si", 0.8928, 0.4405, 0.9185], ["Si", 0.4712, 0.8434, 0.6964], ["Si", 0.2275, 0.9964, 0.5084], ["O", 0.0149, 0.4949, 0.9431], ["O", 0.561, 0.5367, 0.7742], ["O", 0.6258, 0.19, 0.9752]]}, "definitions": "The barrier for holes is the channel's valence edge less the insulator's, and that for electrons is the insulator's conduction edge less the channel's. By our own rule, the glass's valence edge passes over one filled level for every 20 anions, which in oxides usually puts it 0.2 to 0.7 eV under the highest, and with nitrogen can put it further. Its conduction edge passes over up to as many empty levels that are spread over fewer than ten atoms.", "notes_on_the_results": {"why_null": "Most of this design's stacks have no gap, so charge can cross their interfaces and pin the line-up. The mean barriers are left null, as are those of each stack with no gap."}, "run_times": ["r²SCAN and HSE06 on the channel's crystal in our DFT code (8 atoms): 15 s on 16 vCPUs (AMD EPYC).", "melt, quench and vibrations of the glass with PET-MAD, 6 runs (125 atoms): 1,807 to 3,124 s each on 4 vCPUs (AMD EPYC).", "r²SCAN relaxation of the glass in our DFT code, 5 runs (125 atoms): 89 to 434 s each on 16 vCPUs (AMD EPYC).", "levels of the glass in our DFT code, once with HSE06 and twice with dielectric-dependent PBE0, 5 runs (125 atoms): 281 to 481 s each on 16 vCPUs (AMD EPYC, Intel Xeon).", "r²SCAN relaxation of the glass in our DFT code, with no result: 279 s on 16 vCPUs (AMD EPYC).", "melt and quench of the insulator on the channel with PET-MAD, 10 runs (243 atoms): 512 to 3,422 s each on 16 vCPUs (AMD EPYC, Intel Xeon).", "r²SCAN relaxation of the stack in our DFT code, 10 runs (243 atoms): 163 to 437 s each on 16 vCPUs (AMD EPYC, Intel Xeon)."]}